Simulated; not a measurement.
{"material": "amorphous SiO₂/largely crystalline HfO₂ with an oxide layer of 75% Al and 25% Po", "family": "dipole layers between amorphous silica and largely crystalline hafnia", "design": {"dopant": "Po", "codopant": "Al", "share": 75}, "added_cations_1e14_per_cm2": {"Al": 5.44, "Po": 1.81}, "method": "Learned potentials made this structure. NEP89 quenched the two films, and PET-MAD relaxed them, and then, with every mass set to 25 u, melted the middle of the stack at 5000 K, held it at 3200 K for 4.5 ps, cooled it to 1400 K in 9 ps and then to 100 K, and relaxed it. r²SCAN at 500 eV (PAW, Γ point, dipole correction) then relaxed it for up to 12 steps, towards 0.12 eV/Å. Atoms tagged 0 stayed where the potentials put them, and those tagged 2 moved as one body. The undoped stacks' and crystalline oxides' values were calculated beforehand in the DFT code, with the same PAW files. A threshold shift is the vacuum step of a blank, which is the same stack with a layer of HfO₂, less this stack's.", "check_against_measurements": "This method missed its check: for six elements, differences between mean shifts were 0.32 V off, where 0.25 was allowed and predicting no change gives 0.44. That supports a large change's direction, and not its size. The other quantities are unchecked. Measured with Al alone, in other stacks: +40 mV for each 10¹⁴/cm² (Suarez-Segovia et al., IEEE Electron Device Letters), and +0.12 V for 0.56 nm of its oxide (Zheng et al., IEEE Transactions on Electron Devices, 2022). No measured shift was compared for Po.", "limits": "There is no silicon channel, gate metal or fixed charge, and the layer was put at the interface by hand. The potentials have no explicit long-range electrostatics. PET-MAD's energies favour large dipoles more than r²SCAN's do, so it probably exaggerates differences between layers. The slab's free faces can set its gap. The melt's height is fixed by an assumed volume for each oxide, which the added thickness mostly repeats.", "note": "This is one small glass. Its step scatters from glass to glass by 0.6 to 1.2 V, depending on the layer, so only the mean of many is a prediction. A state's shares are as the DFT code divides it among the atoms, and another division would give other shares.", "zero_of_the_shifts": "The blank only adds HfO₂ to HfO₂, which should shift nothing, yet its vacuum step lies 0.26 ± 0.05 V from that of the stack with no layer, for an unknown cause. So the zero of these shifts is unsure by about that much, and those from the blank were mostly more negative than the measured ones.", "threshold_shift_of_all_cells_V": {"mean": -0.368, "standard_error": 0.079, "cells": 126, "mean_from_the_stack_with_no_layer": -0.106}, "r2SCAN": {"vacuum_step_hafnia_less_silica_eV": -1.939, "slab_gap_eV": 2.558, "highest_filled_state_shares": {"Si": 0.01, "O": 0.95, "Hf": 0.0, "Al": 0.04, "Po": 0.0}, "lowest_empty_state_shares": {"Si": 0.0, "O": 0.44, "Hf": 0.02, "Al": 0.01, "Po": 0.52}, "threshold_shift_V": 0.521, "largest_force_left_eV_per_angstrom": 0.048, "dopants": {"Al": {"effective_coordination_number": 4.09, "oxygen_bond_angstrom": 1.79, "share_of_its_oxygens_on_Si": 0.39, "share_of_its_oxygens_on_Hf": 0.39}, "Po": {"effective_coordination_number": 3.24, "oxygen_bond_angstrom": 2.053, "share_of_its_oxygens_on_Si": 0.14, "share_of_its_oxygens_on_Hf": 0.57}}, "Si_O_Si_bridges": 43, "oxygens_on_one_Si": 10, "O_O_bonds": 0}, "structure_from_the_learned_potentials": {"cell_angstrom": [10.5, 10.5, 29.0], "elements": "Si O O Si Si Si Si O O Si Si O Si O O O O O O Si O O Si O O O O Si O Si O Si O O O O O O Si O O O Si O Si O Si Si O Si O Si Si O O Si O O O O O O O Si O Si O O O O O O O O O Hf Hf Hf O O O Hf O Hf O Hf O Hf Hf Hf O O O Hf O O Hf Hf O O Hf Hf O O O Hf O O Hf O O Hf O O O O O Hf Hf O O Hf O O Hf O O Hf Hf O O O O O O O O O O O Hf O O O O O O O O O O O Al Al O O Po O O Al O Al Al Po Al", "tags": "000110000011010101110110011001011111011101001111100011011110010010101010121212222212222122112112112121211122111211212122112212222111211211211122111111111111111111111", "positions_angstrom": [[0.76, 0.581, 6.017], [4.452, 4.374, 8.183], [8.65, 3.185, 6.906], [4.409, 3.459, 12.078], [9.797, 4.904, 10.644], [4.683, 7.5, 6.716], [5.706, 1.906, 6.109], [0.191, 9.733, 6.723], [2.17, 0.05, 5.364], [8.631, 1.666, 6.317], [6.126, 7.238, 10.634], [4.556, 7.446, 10.386], [9.533, 9.768, 7.866], [8.708, 2.626, 12.632], [4.379, 6.017, 6.103], [0.216, 3.791, 11.364], [1.183, 1.844, 6.942], [1.97, 0.199, 10.983], [8.356, 4.921, 11.361], [7.786, 1.384, 13.031], [5.341, 3.475, 5.845], [5.827, 10.257, 9.456], [6.973, 4.769, 12.164], [3.704, 10.429, 7.619], [3.813, 7.754, 8.072], [4.517, 10.159, 11.69], [0.009, 6.363, 10.908], [9.352, 4.511, 7.51], [2.787, 3.875, 6.206], [10.293, 2.479, 12.214], [4.206, 8.718, 5.726], [9.102, 4.338, 16.508], [10.379, 10.028, 9.222], [5.472, 1.367, 16.326], [6.665, 1.905, 14.128], [6.996, 0.641, 11.81], [7.197, 1.58, 5.566], [6.669, 8.611, 11.321], [3.228, 4.345, 9.274], [6.954, 5.012, 13.755], [8.646, 0.603, 7.559], [3.697, 4.076, 10.764], [1.56, 3.396, 7.153], [2.054, 3.38, 8.699], [3.226, 7.279, 9.519], [0.769, 2.33, 13.44], [0.853, 7.637, 11.501], [3.43, 0.798, 11.245], [2.045, 7.97, 10.403], [7.62, 7.162, 7.865], [9.89, 1.242, 5.324], [4.726, 0.668, 8.649], [6.03, 10.073, 11.072], [3.679, 2.007, 12.291], [8.622, 8.436, 7.862], [0.393, 10.366, 10.72], [7.066, 6.884, 9.356], [3.888, 1.409, 9.793], [6.106, 6.029, 11.644], [9.582, 4.357, 9.106], [0.354, 4.46, 6.874], [10.486, 9.024, 11.544], [4.675, 0.869, 5.389], [4.265, 4.461, 6.558], [10.149, 1.182, 11.232], [3.661, 10.243, 5.994], [2.592, 5.823, 9.267], [8.454, 5.859, 7.281], [1.301, 7.554, 13.087], [5.608, 1.663, 7.726], [6.034, 3.457, 11.782], [6.298, 7.531, 6.978], [2.229, 5.02, 19.761], [6.473, 1.466, 23.674], [7.38, 7.509, 18.846], [5.035, 1.465, 22.148], [5.984, 1.262, 18.562], [10.291, 4.961, 22.144], [6.147, 10.214, 21.862], [8.918, 4.959, 23.612], [3.622, 6.721, 21.669], [10.285, 1.465, 22.145], [9.704, 3.426, 17.871], [5.033, 8.466, 22.154], [3.62, 10.218, 21.666], [7.62, 10.214, 23.246], [8.88, 3.205, 21.661], [3.518, 6.558, 19.468], [7.623, 6.713, 23.247], [7.624, 3.21, 23.244], [1.916, 10.272, 17.752], [7.468, 4.893, 19.656], [3.662, 8.47, 23.626], [0.804, 4.924, 18.21], [10.046, 4.886, 19.972], [8.873, 6.715, 21.662], [3.152, 10.003, 19.475], [8.772, 10.285, 19.583], [1.221, 8.466, 23.673], [10.411, 6.892, 18.161], [2.37, 6.715, 23.251], [8.553, 3.206, 19.561], [6.156, 3.213, 21.853], [10.048, 1.495, 19.828], [9.894, 10.14, 17.925], [3.248, 3.155, 19.598], [0.907, 3.213, 21.853], [6.479, 4.961, 23.674], [0.765, 1.401, 18.071], [2.829, 2.456, 15.497], [1.904, 7.892, 15.74], [2.372, 3.213, 23.248], [4.365, 6.314, 15.146], [2.243, 8.167, 19.043], [0.9, 6.715, 21.86], [4.666, 8.377, 20.004], [0.898, 10.216, 21.86], [8.926, 6.67, 19.554], [2.368, 10.216, 23.25], [8.914, 8.465, 23.617], [6.028, 8.7, 16.227], [5.805, 8.448, 18.19], [3.663, 1.466, 23.623], [3.629, 3.212, 21.665], [6.14, 4.825, 18.13], [6.148, 6.716, 21.863], [1.227, 4.962, 23.674], [10.284, 8.466, 22.146], [5.04, 4.962, 22.15], [7.916, 5.306, 17.098], [7.082, 2.89, 17.842], [9.744, 8.516, 20.092], [8.87, 10.216, 21.66], [4.794, 4.862, 19.951], [4.589, 10.209, 18.17], [6.474, 8.464, 23.677], [4.765, 1.582, 20.075], [7.046, 10.015, 18.648], [1.221, 1.468, 23.675], [7.521, 1.515, 19.931], [0.747, 8.618, 17.413], [4.513, 3.142, 18.004], [3.667, 4.964, 23.619], [8.914, 1.46, 23.619], [10.299, 9.146, 15.526], [0.271, 1.328, 16.015], [5.612, 3.91, 15.874], [4.982, 6.547, 18.011], [1.951, 10.379, 14.191], [8.63, 0.233, 13.855], [4.174, 4.313, 13.412], [0.034, 5.048, 16.228], [1.185, 8.863, 14.345], [5.379, 5.024, 14.47], [2.236, 1.326, 19.696], [7.798, 0.624, 16.206], [2.398, 5.936, 15.276], [8.543, 3.279, 15.481], [1.78, 3.144, 18.085], [9.446, 0.235, 15.496], [2.476, 5.775, 17.325], [7.013, 2.559, 15.839], [1.589, 1.505, 14.722], [6.243, 10.295, 15.055], [4.274, 2.736, 16.281]]}, "structure_after_r2SCAN": {"cell_angstrom": [10.5, 10.5, 29.0], "elements": "Si O O Si Si Si Si O O Si Si O Si O O O O O O Si O O Si O O O O Si O Si O Si O O O O O O Si O O O Si O Si O Si Si O Si O Si Si O O Si O O O O O O O Si O Si O O O O O O O O O Hf Hf Hf O O O Hf O Hf O Hf O Hf Hf Hf O O O Hf O O Hf Hf O O Hf Hf O O O Hf O O Hf O O Hf O O O O O Hf Hf O O Hf O O Hf O O Hf Hf O O O O O O O O O O O Hf O O O O O O O O O O O Al Al O O Po O O Al O Al Al Po Al", "tags": "000110000011010101110110011001011111011101001111100011011110010010101010121212222212222122112112112121211122111211212122112212222111211211211122111111111111111111111", "positions_angstrom": [[0.76, 0.581, 6.017], [4.452, 4.374, 8.183], [8.65, 3.185, 6.906], [4.342, 3.358, 12.038], [9.767, 4.77, 10.671], [4.683, 7.5, 6.716], [5.706, 1.906, 6.109], [0.191, 9.733, 6.723], [2.17, 0.05, 5.364], [8.631, 1.666, 6.317], [6.132, 7.111, 10.636], [4.555, 7.227, 10.377], [9.533, 9.768, 7.866], [8.638, 2.382, 12.678], [4.379, 6.017, 6.103], [0.146, 3.631, 11.421], [1.183, 1.844, 6.942], [1.958, 0.1, 10.959], [8.339, 4.747, 11.428], [7.757, 1.07, 12.95], [5.341, 3.475, 5.845], [5.778, 10.151, 9.379], [6.942, 4.637, 12.215], [3.704, 10.429, 7.619], [3.813, 7.754, 8.072], [4.512, 10.08, 11.648], [-0.011, 6.225, 10.871], [9.352, 4.511, 7.51], [2.787, 3.875, 6.206], [10.212, 2.282, 12.214], [4.206, 8.718, 5.726], [8.958, 3.683, 16.48], [10.389, 9.923, 9.219], [5.313, 0.695, 16.134], [6.544, 1.37, 14.027], [7.025, 0.53, 11.608], [7.197, 1.58, 5.566], [6.614, 8.514, 11.298], [3.222, 4.334, 9.257], [6.872, 4.762, 13.824], [8.646, 0.603, 7.559], [3.652, 4.06, 10.763], [1.56, 3.396, 7.153], [2.054, 3.38, 8.699], [3.229, 7.218, 9.486], [0.69, 2.006, 13.419], [0.866, 7.476, 11.451], [3.408, 0.709, 11.216], [2.056, 7.894, 10.384], [7.62, 7.162, 7.865], [9.89, 1.242, 5.324], [4.726, 0.668, 8.649], [6.002, 9.966, 10.977], [3.616, 1.914, 12.264], [8.622, 8.436, 7.862], [0.388, 10.225, 10.718], [7.076, 6.81, 9.353], [3.898, 1.384, 9.808], [6.188, 5.984, 11.74], [9.582, 4.357, 9.106], [0.354, 4.46, 6.874], [10.519, 8.873, 11.545], [4.675, 0.869, 5.389], [4.265, 4.461, 6.558], [10.093, 1.026, 11.19], [3.661, 10.243, 5.994], [2.555, 5.792, 9.2], [8.454, 5.859, 7.281], [1.327, 7.226, 12.997], [5.608, 1.663, 7.726], [5.966, 3.374, 11.769], [6.298, 7.531, 6.978], [1.995, 4.251, 19.676], [6.157, 0.643, 23.514], [7.119, 6.941, 18.885], [4.718, 0.642, 21.989], [5.716, 0.514, 18.396], [9.974, 4.137, 21.984], [5.831, 9.391, 21.702], [8.601, 4.136, 23.453], [3.305, 5.897, 21.509], [9.969, 0.641, 21.986], [9.512, 2.632, 17.757], [4.716, 7.643, 21.994], [3.303, 9.395, 21.506], [7.304, 9.39, 23.087], [8.563, 2.382, 21.501], [3.265, 5.822, 19.293], [7.307, 5.889, 23.087], [7.307, 2.386, 23.085], [1.67, 9.551, 17.639], [7.17, 4.083, 19.63], [3.345, 7.647, 23.466], [0.603, 4.171, 18.145], [9.773, 4.081, 19.821], [8.557, 5.892, 21.502], [2.93, 9.276, 19.32], [8.467, 9.442, 19.417], [0.905, 7.642, 23.514], [10.216, 6.138, 18.048], [2.054, 5.892, 23.091], [8.289, 2.404, 19.419], [5.84, 2.39, 21.693], [9.724, 0.686, 19.705], [9.651, 9.405, 17.797], [2.983, 2.37, 19.455], [0.59, 2.389, 21.694], [6.162, 4.138, 23.514], [0.496, 0.664, 17.994], [2.677, 2.056, 15.369], [1.763, 7.272, 15.706], [2.056, 2.389, 23.088], [4.256, 5.832, 15.32], [1.999, 7.431, 18.903], [0.583, 5.891, 21.701], [4.402, 7.62, 19.816], [0.581, 9.392, 21.7], [8.628, 5.864, 19.338], [2.052, 9.393, 23.09], [8.597, 7.641, 23.457], [5.976, 8.075, 16.002], [5.579, 7.734, 17.959], [3.347, 0.642, 23.463], [3.312, 2.388, 21.505], [5.862, 4.036, 18.119], [5.832, 5.892, 21.703], [0.91, 4.139, 23.514], [9.968, 7.642, 21.986], [4.723, 4.139, 21.99], [7.884, 4.667, 17.269], [6.882, 2.153, 17.707], [9.504, 7.715, 19.924], [8.553, 9.392, 21.5], [4.518, 4.048, 19.788], [4.342, 9.441, 17.949], [6.157, 7.641, 23.517], [4.434, 0.705, 19.898], [6.815, 9.326, 18.317], [0.904, 0.645, 23.515], [7.205, 0.724, 19.782], [0.506, 7.898, 17.335], [4.32, 2.351, 17.881], [3.35, 4.14, 23.459], [8.597, 0.636, 23.46], [10.172, 8.566, 15.369], [0.112, 0.747, 15.914], [5.473, 3.317, 15.82], [4.848, 5.792, 17.924], [1.849, 9.936, 14.181], [8.61, -0.148, 13.656], [4.079, 4.146, 13.412], [-0.094, 4.328, 16.164], [1.159, 8.382, 14.334], [5.315, 4.623, 14.556], [1.926, 0.57, 19.59], [7.699, -0.003, 16.004], [2.338, 5.347, 15.272], [8.309, 2.755, 15.399], [1.572, 2.391, 17.955], [9.355, -0.347, 15.289], [2.318, 5.089, 17.301], [6.863, 1.913, 15.762], [1.436, 1.059, 14.659], [6.196, 9.688, 14.865], [4.15, 2.1, 16.125]]}, "run_times": ["melt and quench of 2 cells with the learned potential PET-MAD, 64 runs (165 atoms): 3,810 to 7,407 s each on 4 vCPUs (AMD EPYC).", "r²SCAN relaxation, 127 runs (165 atoms): 298 to 1,766 s each on 16 vCPUs (AMD EPYC, Intel Xeon).", "HSE06 single point, 4 runs (165 atoms): 636 to 881 s each on 16 vCPUs (AMD EPYC, Intel Xeon)."]}